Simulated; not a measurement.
{"formula": "NiPd3Au4", "space_group": "I4/mmm", "property": "plasma frequency and Fermi velocity", "method": {"name": "r²SCAN", "program": "The DFT code and BoltzTraP2 26.3.1", "known_error": "In our tests on 28 metals, its plasma frequencies missed the measured ones by 13% in the median and were mostly too high, most of all in the magnets Fe and FeSn, at 1.7 and 2.6 times the measured."}, "notes": ["BoltzTraP2 interpolated the bands from 13720 irreducible k-points. The sums over the Fermi surface are at 300 K, without spin–orbit coupling, averaged over magnetic domains. The plasma frequency is Drude's, unscreened. All electrons are taken to have one mean free path λ, which isn't calculated. Correlations that make electrons heavier are left out.", "These are the figures of the magnetic order that is given, and can change much with that order.", "The remaining notes are on the crystal's structure and ground state.", "r²SCAN can give a metal moments that are too large, or that the real one lacks, and can choose the wrong order."], "caution": "The crystal's structure or ground state is in some doubt; see the notes after the results.", "structure": {"cell": {"a": 4.013, "c": 15.659}, "sites": [["Ni", "2a", 0, 0, 0], ["Pd", "2b", 0, 0, 0.5], ["Pd", "4e", 0, 0, 0.2505], ["Au", "8g", 0, 0.5, 0.122]], "relaxed_in": "r²SCAN", "starting_structure": "a calculated one from the Alexandria database"}, "values": {"plasma_frequency_eV": 4.13, "rms_fermi_velocity_1e5_m_per_s": 4.41, "resistivity_times_mean_free_path_1e-16_ohm_m2": 15.0, "lowest_plasma_frequency_eV": 3.84, "highest_plasma_frequency_eV": 4.27, "resistivity_times_mean_free_path_along_best_axis_1e-16_ohm_m2": 13.7, "resistivity_times_mean_free_path_along_worst_axis_1e-16_ohm_m2": 18.5}, "ground_state": {"method": "r²SCAN", "program": "dft", "energy_above_hull_meV_per_atom": 56, "magnetic_order": "antiferromagnetic", "kind_of_order_is_decided_in_this_method": false}, "notes_on_the_results": {"notes": ["The plasma frequency is 4.27 eV in the ab plane and 3.84 along c, with a root mean square of 4.13. On their own k-mesh, these sums have 0.53 states per eV and atom at the Fermi level.", "The resistivity times λ is 13.7 × 10⁻¹⁶ Ω m² in the ab plane and 18.5 along c, with a harmonic mean of 15.0.", "The remaining notes are on the crystal's structure and ground state.", "The magnetic order is undecided, since the lowest states are too close to rank with confidence."]}, "run_times": {"this_property": ["r²SCAN single point with band energies, 72 runs (16 atoms, 405 k-points, spin-polarised): from 61 s (bands at 86 k-points) to 5.0 min (bands at 327 k-points) on 16 vCPUs, summing to 2.6 h.", "BoltzTraP2, band interpolation and Boltzmann transport, 4 runs (16 atoms, 18 bands): from 5 s (86 irreducible k-points) to 24 s (1,796 irreducible k-points) on 4 vCPUs, summing to 45 s.", "BoltzTraP2, band interpolation and Boltzmann transport, 2 runs (16 atoms, 18 bands): 60 s (4,730 irreducible k-points) and 9.4 min (13,720 irreducible k-points) on 32 vCPUs.", "Together these used 48 vCPU-hours."]}}